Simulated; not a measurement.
{"formula": "Ca3Ir4Si4", "space_group": "I-43m", "property": "vacancy", "of": {"defect": "Si vacancy", "charge": 0}, "method": {"name": "r²SCAN supercell, relaxed in a fixed cell", "program": "dft", "known_error": "In 25 pure metals the vacancy's energy was 0.3 eV from the measured one on average and up to 1.1 eV off; no alloy or metallic compound was checked, and of magnetic compounds only two oxides, whose O vacancies were 0.3 and 0.9 eV too high."}, "notes": ["It is in a supercell of 55 atoms that repeats every 10.5 Å.", "In the compound the chemical potential of Si is at most its element's, and wherever it is lower, the vacancy costs less by as much.", "The values leave out spin–orbit coupling."], "caution": "Some of these results are doubtful; see the notes after them.", "values": {"formation_energy_with_its_atom_put_in_its_element_eV": 3.57, "the_same_with_no_atom_moved_eV": 4.2, "element_as": "Si (space group Fd-3m)", "change_of_net_moment_muB": 0.0}, "structure": {"cell": {"a": 7.421}, "sites": [["Ca", "6b", 0, 0.5, 0.5], ["Ir", "8c", 0.139, 0.139, 0.139], ["Si", "8c", 0.3167, 0.3167, 0.3167]], "relaxed_in": "r²SCAN", "starting_structure": "a measured one from the Crystallography Open Database"}, "ground_state": {"method": "r²SCAN", "program": "dft", "energy_above_hull_meV_per_atom": 0, "magnetic_order": "none"}, "notes_on_the_results": {"notes": ["Relaxing moves the nearest atoms: 4 Ir by 0.03 to 0.15 Å outwards. The distances that shorten by 0.4 Å or more, to under 3.6 Å, are 3 Ca–Ir from 3.93 to 3.35 Å and 1 Ca–Si from 3.59 to 3.18 Å. One further Ca atom moves by 0.6 Å.", "One Ca lies 7.3 Å away, about as far as the supercell reaches, yet its bond to one Si, which is 6.4 Å from the defect, goes from 3.59 to 3.46 Å. So the distortion may be that of the defect and its copies together, and a lone one's may differ. A learned potential (PET-OMat) gave DFT its first guess, and found no other low minimum by pushing the atoms around this vacancy. From the undistorted crystal, DFT reached the same energy."]}, "run_times": {"this_property": ["The learned potential PET-OMat, relaxations of a supercell with a vacancy (54 atoms, 1 defect position): 45 s on 16 vCPUs (AMD EPYC).", "r²SCAN relaxation in a fixed cell, 3 runs (16 k-points): from 33 s (54 atoms, 4 steps) to 47 s (54 atoms, 7 steps) on 16 vCPUs (AMD EPYC), summing to 2.0 min.", "r²SCAN single point, 7 runs: from 22 s (54 atoms, 16 k-points) to 2.8 min (54 atoms, 196 k-points) on 16 vCPUs (AMD EPYC), summing to 7.3 min.", "r²SCAN single point (11 atoms, 80 k-points): 9 s on 4 vCPUs (AMD EPYC).", "Together these used 2.7 vCPU-hours.", "Its runs, timed or not, include those on the perfect crystal, but not any shared ones behind its element's energy."]}}